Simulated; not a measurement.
{"formula": "Mo2Mn21C6", "space_group": "Fm-3m", "property": "electric field gradients and quadrupole couplings", "method": {"name": "r²SCAN", "program": "dft", "known_error": "In our tests on 74 crystals, none a known magnet or with a U, 83 quadrupole couplings lay typically 10% from the measured ones, but small ones can be far off, and in four salts with nearly degenerate d orbitals Fe's Mössbauer splittings were mostly 1.6 to 3 times too large."}, "notes": ["The gradients are for atoms at rest. Vzz is the tensor's principal value of largest size. A coupling is the size of eQVzz/h, for the isotope's tabulated quadrupole moment Q (Stone, IAEA, INDC(NDS)-0833, 2021). A site's number counts its element's sites in the structure's order.", "The remaining notes are on the crystal's structure and ground state.", "A non-collinear magnetic order, of which none was calculated, may be lower.", "r²SCAN can give a metal moments that are too large, or that the real one lacks, and can choose the wrong order.", "r²SCAN's large moments on Mn made several metals' volumes over 5% too large in our tests."], "caution": "Some of these results are doubtful; see the notes after them.", "values": {"sites": {"Mo": {"Vzz_1e21_V_per_m2": 0.6, "asymmetry": 0.69, "isotope": "95Mo", "quadrupole_coupling_size_MHz": 0.319, "highest_NQR_line_MHz": 0.089}, "Mn1": {"Vzz_1e21_V_per_m2": 0.53, "asymmetry": 0.02, "Vzz_axis": "at 52° to its shortest bond (to Mn)", "isotope": "55Mn", "quadrupole_coupling_size_MHz": 4.24, "highest_NQR_line_MHz": 1.27}, "Mn2": {"Vzz_1e21_V_per_m2": 3.29, "asymmetry": 0.35, "isotope": "55Mn", "quadrupole_coupling_size_MHz": 26.2, "highest_NQR_line_MHz": 7.69}, "Mn3": {"Vzz_1e21_V_per_m2": 2.26, "asymmetry": 0.32, "isotope": "55Mn", "quadrupole_coupling_size_MHz": 18.1, "highest_NQR_line_MHz": 5.31}, "C": {"Vzz_1e21_V_per_m2": 0.59, "asymmetry": 0.03}}}, "structure": {"cell": {"a": 10.692}, "sites": [["Mo", "8c", 0.25, 0.25, 0.25], ["Mn", "4a", 0, 0, 0], ["Mn", "32f", 0.384, 0.384, 0.384], ["Mn", "48h", 0, 0.1704, 0.1704], ["C", "24e", 0.2804, 0, 0]], "relaxed_in": "r²SCAN", "starting_structure": "a calculated one from the Alexandria database"}, "ground_state": {"method": "r²SCAN", "program": "dft", "energy_above_hull_meV_per_atom": 100, "magnetic_order": "ferrimagnetic", "kind_of_order_is_decided_in_this_method": false}, "notes_on_the_results": {"notes": ["By Löwdin's projections, Mn1's d orbitals hold 5.75 electrons, and dxy + dx²−y² − (dxz + dyz)/2 − dz² is +0.03, with z along the axis of Vzz; Mn2's d orbitals hold 5.83 electrons, and dxy + dx²−y² − (dxz + dyz)/2 − dz² is −0.01, with z along the axis of Vzz; Mn3's d orbitals hold 5.87 electrons, and dxy + dx²−y² − (dxz + dyz)/2 − dz² is +0.07, with z along the axis of Vzz. These counts move charge from anions to cations, so they compare only between sites with like neighbours, and to about 0.03 electron. A positive imbalance makes Vzz more positive, but uneven p orbitals, which aren't counted, often outweigh it.", "The structure's symmetry would allow no gradient at Mn1, but the magnetic order, or a distortion too slight to be shown, breaks that symmetry.", "At Mo and C, a coarser mesh of k-points may change the gradient by up to a quarter, or by 0.04 × 10²¹ V/m² where it is small.", "The gradients are those of the magnetic state, whose order, uneven filling of the orbitals or slight distortion can give a site a gradient or an asymmetry that the structure's symmetry forbids. Where it makes a site's atoms differ, the largest is given. Vzz runs from +1.66 to +3.29 at Mn2, from −1.01 to +2.26 at Mn3 and from −0.23 to +0.59 at C. An NQR line leaves out the hyperfine field of that order, which would split it.", "The remaining notes are on the crystal's structure and ground state.", "The magnetic order is undecided, since the lowest states are too close to rank with confidence.", "In its magnetic order, a distortion strains the crystal by up to 0.7% and shifts atoms by up to 0.08 Å, which is averaged out in the structure that is given."]}, "run_times": {"this_property": ["r²SCAN single point with electric field gradients, 2 runs (29 atoms, spin-polarised): 15 min (192 k-points) and 20 min (7×7×7 k-mesh) on 16 vCPUs (Intel Xeon).", "r²SCAN single point (29 atoms, 300 k-points, spin-polarised): 18 min on 16 vCPUs (Intel Xeon).", "Together these used 14 vCPU-hours."]}}